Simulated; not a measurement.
{"formula": "ScZnGaAl", "space_group": "Pmmm", "property": "electric field gradients and quadrupole couplings", "method": {"name": "r²SCAN", "program": "dft", "known_error": "In our tests on 74 crystals, 83 quadrupole couplings of various elements lay typically 10% from the measured ones, and within 25% four times in five, though small ones can be far off."}, "notes": ["The gradients are for atoms at rest. Vzz is the tensor's principal value of largest size. A coupling is the size of eQVzz/h, for the isotope's tabulated quadrupole moment Q (Stone, IAEA, INDC(NDS)-0833, 2021)."], "caution": "Some of these results are doubtful; see the notes after them.", "structure": {"cell": {"a": 4.013, "b": 4.037, "c": 4.09}, "sites": [["Sc", "1a", 0, 0, 0], ["Zn", "1d", 0.5, 0, 0.5], ["Ga", "1f", 0.5, 0.5, 0], ["Al", "1g", 0, 0.5, 0.5]], "relaxed_in": "r²SCAN", "starting_structure": "a calculated one from the Alexandria database"}, "values": {"sites": {"Sc": {"Vzz_1e21_V_per_m2": -0.19, "asymmetry": 0.59, "isotope": "45Sc", "quadrupole_coupling_size_MHz": 1.03, "highest_NQR_line_MHz": 0.213}, "Zn": {"Vzz_1e21_V_per_m2": 2.52, "asymmetry": 0.86, "isotope": "67Zn", "quadrupole_coupling_size_MHz": 7.43, "highest_NQR_line_MHz": 2.01}, "Ga": {"Vzz_1e21_V_per_m2": 6.44, "asymmetry": 0.21, "isotope": "69Ga", "quadrupole_coupling_size_MHz": 26.6, "highest_NQR_line_MHz": 13.4}, "Al": {"Vzz_1e21_V_per_m2": 2.01, "asymmetry": 0.29, "Vzz_axis": "along a", "isotope": "27Al", "quadrupole_coupling_size_MHz": 7.14, "highest_NQR_line_MHz": 2.11}}}, "ground_state": {"method": "r²SCAN", "program": "dft", "energy_above_hull_meV_per_atom": 7, "magnetic_order": "none"}, "notes_on_the_results": {"notes": ["By Löwdin's projections, Al's p orbital along the axis of Vzz holds 0.72 electrons, and the two across it 0.87 each on average. These counts move charge from anions to cations, so they compare only between sites with like neighbours, and to about 0.03 electron. In our tests an imbalance of under 0.2 electron followed the gradient poorly.", "At Sc, Zn and Ga, a coarser mesh of k-points may change the gradient by up to a quarter, or by 0.04 × 10²¹ V/m² where it is small.", "Where the asymmetry is near 1, Vzz's sign and axis say little."]}, "run_times": {"this_property": ["r²SCAN single point with electric field gradients, 2 runs (4 atoms): 11 s (5,850 k-points) and 22 s (15,200 k-points) on 16 vCPUs (AMD EPYC).", "r²SCAN single point (4 atoms, 3,168 k-points): 26 s on 4 vCPUs (AMD EPYC).", "Together these used 11 vCPU-minutes."]}}